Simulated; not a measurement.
{"material": "amorphous Zr₂Al₂O₇", "defect": "N in place of O", "method": "These results are calculated by density functional theory, in the hybrid HSE06 unless a key names another functional. The film is modelled by 6 periodic cells, with no surface, which were chosen from 8 for a low energy and a wide gap. First the learned potential PET-MAD-S 1.6 quenched them from the melt at about 60 K/ps, with springs to keep hot anions from pairing. r²SCAN then aged each by keeping whichever of over 100 local disturbances lowered it, and r²SCAN+rVV10 relaxed it to zero stress. Plain r²SCAN then relaxed its atoms once more. Each site is a random O atom of a cell. The film only relaxes about the defect, and isn't melted or annealed with it, so an impurity that was there during growth may be bonded otherwise. Our plane-wave PAW DFT code relaxed each charge at fixed volume and spin, first in r²SCAN (500 eV) from distorted starts and from the neighbouring charges' structures, and then in HSE06 (450 eV) from the best of those, at Γ. Spin–orbit coupling and zero-point motion are left out. Charged cells have Kumagai and Oba's correction, and vertical levels that of Gake et al., both in our own code, with the film's dielectric constants from perturbation theory in r²SCAN, at Γ in one to three of its cells.", "known_error": "In our tests, mostly on vacancies, H and main-group guests in oxides and nitrides, a site's thermodynamic level in HSE06 moved by 0.05 eV in VASP at the same structures (root mean square), by 0.2 in a cell four times as large, and by 0.2 with 60% more starts, which moved a mean of six sites by 0.1. Most hardly moved, and a few by 1 eV or more. Those starts moved HSE06's vertical levels by 0.4 eV, and formation energies in both HSE06 and r²SCAN by 0.2, apart from two sites in Si₃N₄. Where we compared them, HSE06's gaps of such cells lay from about 1.5 eV under measured ones (SiO₂ and AlN) to about 1 over (Nb₂O₅), so whether a level near an edge is in a real film's gap isn't settled.", "check_against_measurements": "In HSE06, eleven vertical levels in amorphous oxides were 0.9 eV from measured absorption, photoemission and detrapping energies (root mean square), which misses our bar of 0.6, though an absorption also has the attraction that these leave out. The error in a change was 1.2 eV, against 2.1 for predicting none. HSE06's thermodynamic levels in two silicate glasses failed against redox potentials in melts: under 80% of pairs were in order, and changes were worse than predicting none. A melt compensates each charge and these cells don't, and the errors follow the defect's charge, by about 1 eV for each unit.", "definitions": "A level is the Fermi level at which two relaxed charges are equal in energy, whatever barrier lies between them. A vertical level keeps the atoms of its first charge, and has no attraction between electron and hole. Each method's edges are its own highest filled and lowest empty levels of the same cell with nothing added. They can be tail states, and they and the film's own traps can lie on the miscoordinated atoms that a fast quench leaves. U is the level at which a charge gains an electron less that at which it loses one. It is given only at sites where every carrier is on or beside the defect, so its mean needn't be the difference of the mean levels. A carrier counts as spread if under about half of it lies in a sphere of 15 atoms' volume. So small a cell can't hold a shallow, hydrogen-like state. A state with no unpaired electron is spin-restricted. Each method has its own state of each charge, which is the lowest that it found, except that one with a spread carrier has to be 0.7 eV lower to count, and one with a carrier trapped elsewhere 0.5 eV. Charges that weren't tried can be lower, as the film itself can trap further carriers. A bond is any contact within 0.45 Å of the covalent radii's sum that no third atom bridges at over 80°. Formation energies have the Fermi level at the method's own valence edge, and exchange atoms with N₂ molecules and O₂ molecules. They leave out what the glass itself gained, where undoing the defect shows a gain.", "charges_tried": ["+1", "0", "−1"], "sites": 6, "levels": [{"charges": "+1/0", "above_valence_edge_in_hse06_ev": {"mean": 2.43, "standard_deviation": 0.21, "sites": 6}, "below_conduction_edge_in_hse06_ev": {"mean": 2.84, "standard_deviation": 0.31, "sites": 6}, "above_valence_edge_by_site_in_hse06_ev": [2.6, 2.27, 2.19, 2.32, 2.73, 2.47], "above_valence_edge_in_r2scan_ev": {"mean": 1.44, "standard_deviation": 0.22, "sites": 6}}, {"charges": "0/−1", "above_valence_edge_in_hse06_ev": {"mean": 1.89, "standard_deviation": 0.45, "sites": 6}, "below_conduction_edge_in_hse06_ev": {"mean": 3.38, "standard_deviation": 0.26, "sites": 6}, "above_valence_edge_by_site_in_hse06_ev": [2.22, 2.15, 1.4, 1.62, 1.47, 2.49], "above_valence_edge_in_r2scan_ev": {"mean": 1.13, "standard_deviation": 0.42, "sites": 6}}, {"charges": "+1/−1", "above_valence_edge_in_hse06_ev": {"mean": 2.16, "standard_deviation": 0.26, "sites": 6}, "below_conduction_edge_in_hse06_ev": {"mean": 3.11, "standard_deviation": 0.16, "sites": 6}, "above_valence_edge_by_site_in_hse06_ev": [2.41, 2.21, 1.8, 1.97, 2.1, 2.48], "above_valence_edge_in_r2scan_ev": {"mean": 1.29, "standard_deviation": 0.25, "sites": 6}}], "vertical_levels": [{"from_charge": "0", "to_charge": "+1", "above_valence_edge_in_hse06_ev": {"mean": -0.1, "standard_deviation": 0.07, "sites": 4}, "below_conduction_edge_in_hse06_ev": {"mean": 5.38, "standard_deviation": 0.29, "sites": 4}, "above_valence_edge_by_site_in_hse06_ev": [-0.11, null, null, -0.18, -0.01, -0.08], "notes_on_hse06": ["At 4 of the 6 sites it lies within the valence band.", "At 2 of the 6 sites there is no value, as a carrier lay away from the defect, the orbital nearest the gap wasn't the defect's, the changed state wasn't found on it, or a calculation failed. The mean leaves such sites out."]}, {"from_charge": "0", "to_charge": "−1", "above_valence_edge_in_hse06_ev": {"mean": 3.56, "standard_deviation": 0.35, "sites": 6}, "below_conduction_edge_in_hse06_ev": {"mean": 1.71, "standard_deviation": 0.23, "sites": 6}, "above_valence_edge_by_site_in_hse06_ev": [3.59, 4.0, 3.17, 3.27, 3.39, 3.94]}, {"from_charge": "−1", "to_charge": "0", "above_valence_edge_in_hse06_ev": {"mean": 0.41, "standard_deviation": 0.49, "sites": 6}, "below_conduction_edge_in_hse06_ev": {"mean": 4.86, "standard_deviation": 0.31, "sites": 6}, "above_valence_edge_by_site_in_hse06_ev": [0.95, 0.32, -0.08, 0.29, -0.06, 1.05], "notes_on_hse06": ["At 2 of the 6 sites it lies within the valence band."]}], "u_by_charge_in_hse06_ev": {"0": {"mean": -0.54, "standard_deviation": 0.47, "sites": 6}}, "states_in_hse06": [{"charge": "+1", "sites_by_where_its_carriers_lie": {"on or beside the defect": 6}, "sites_where_it_is_the_lowest_of_the_charges_tried_somewhere_in_the_gap": 6, "sites_by_unpaired_electrons": {"0": 6}, "sites_with_a_new_bond_between_anions": {"N–O": 6}, "bonds_of_the_added_N": {"Zr": {"mean_number": 1.8, "mean_length_angstrom": 2.2}, "Al": {"mean_number": 1.3, "mean_length_angstrom": 1.93}, "O": {"mean_number": 1.0, "mean_length_angstrom": 1.48}}, "formation_energy_in_hse06_ev": {"mean": 3.01, "standard_deviation": 0.27, "sites": 6}, "formation_energy_in_r2scan_ev": {"mean": 3.94, "standard_deviation": 0.31, "sites": 6}}, {"charge": "0", "sites_by_where_its_carriers_lie": {"on or beside the defect": 6}, "sites_where_it_is_the_lowest_of_the_charges_tried_somewhere_in_the_gap": 1, "sites_by_unpaired_electrons": {"1": 6}, "sites_by_element_with_most_spin": {"N": 6}, "spin_on_the_added_N_where_the_state_has_unpaired_electrons": {"mean": 0.81, "standard_deviation": 0.06, "sites": 6}, "bonds_of_the_added_N": {"Zr": {"mean_number": 2.0, "mean_length_angstrom": 2.19}, "Al": {"mean_number": 1.2, "mean_length_angstrom": 1.92}}, "formation_energy_in_hse06_ev": {"mean": 5.44, "standard_deviation": 0.11, "sites": 6}, "formation_energy_in_r2scan_ev": {"mean": 5.38, "standard_deviation": 0.13, "sites": 6}}, {"charge": "−1", "sites_where_it_is_the_lowest_of_the_charges_tried_somewhere_in_the_gap": 6, "sites_by_unpaired_electrons": {"0": 6}, "bonds_of_the_added_N": {"Zr": {"mean_number": 2.3, "mean_length_angstrom": 2.13}, "Al": {"mean_number": 1.5, "mean_length_angstrom": 1.91}}, "formation_energy_in_hse06_ev": {"mean": 7.34, "standard_deviation": 0.39, "sites": 6}, "formation_energy_in_r2scan_ev": {"mean": 6.52, "standard_deviation": 0.34, "sites": 6}}], "film": {"cells": 6, "atoms_in_a_cell": {"Al": 20, "O": 70, "Zr": 20}, "atoms_of_all_its_cells_by_number_of_bonds_in_r2scan": {"Al": {"4": 47, "5": 56, "6": 17}, "O": {"2": 7, "3": 295, "4": 111, "5": 7}, "Zr": {"5": 6, "6": 38, "7": 58, "8": 18}}, "density_in_r2scan_rvv10_g_per_cm3": 4.6, "static_dielectric_constant_in_r2scan": 15.85, "electronic_dielectric_constant_in_r2scan": 3.96, "gap_in_hse06_ev": 5.27, "gap_in_r2scan_ev": 4.08, "cells_found_to_trap_one_hole_stably_with_nothing_added_in_hse06": "6 of 6", "level_of_that_hole_above_valence_edge_in_hse06_ev": {"mean": 0.92, "standard_deviation": 0.11, "sites": 6}, "cells_found_to_trap_one_electron_stably_with_nothing_added_in_hse06": "6 of 6", "level_of_that_electron_above_valence_edge_in_hse06_ev": {"mean": 4.69, "standard_deviation": 0.18, "sites": 6}}, "run_times": ["a batch of r²SCAN relaxations in our DFT code, 81 runs (110 atoms): 10 to 455 s each on 16 vCPUs (AMD EPYC, Intel Xeon).", "a batch of HSE06 relaxations in our DFT code, 38 runs (2 to 110 atoms): 13 to 275 s each on 16 vCPUs (AMD EPYC).", "a batch of HSE06 single points in our DFT code, 6 runs (110 atoms): 131 to 1,608 s each on 16 vCPUs (AMD EPYC)."]}